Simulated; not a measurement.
{"formula": "C15H18F2O4", "space_group": "P2_1", "property": "electric field gradients and quadrupole couplings", "method": {"name": "r²SCAN+rVV10", "program": "dft", "known_error": "In our tests on 74 crystals, 83 quadrupole couplings of various elements lay typically 10% from the measured ones, and within 25% four times in five, though small ones can be far off."}, "notes": ["The gradients are for atoms at rest. Vzz is the tensor's principal value of largest size. A coupling is the size of eQVzz/h, for the isotope's tabulated quadrupole moment Q (Stone, IAEA, INDC(NDS)-0833, 2021). A site's number counts its element's sites in the structure's order.", "Our tests had no ²H. Where water or a CH₃, NH₃ or NH₄ group turns, a measured coupling is an average, and can be far smaller.", "The remaining notes are on the crystal's structure and ground state.", "In a crystal of molecules, the gap in r²SCAN+rVV10 was typically 35 to 45% narrower than by G₀W₀ in our tests."], "caution": "Some of these results are doubtful; see the notes after them.", "values": {"sites": {"C1": {"Vzz_1e21_V_per_m2": -0.95, "asymmetry": 0.76}, "C2": {"Vzz_1e21_V_per_m2": -0.42, "asymmetry": 0.72}, "C3": {"Vzz_1e21_V_per_m2": 4.09, "asymmetry": 0.24}, "C4": {"Vzz_1e21_V_per_m2": 0.7, "asymmetry": 0.82}, "C5": {"Vzz_1e21_V_per_m2": 2.76, "asymmetry": 0.26}, "C6": {"Vzz_1e21_V_per_m2": 2.52, "asymmetry": 0.4}, "C7": {"Vzz_1e21_V_per_m2": 4.0, "asymmetry": 0.3}, "C8": {"Vzz_1e21_V_per_m2": 3.04, "asymmetry": 0.36}, "C9": {"Vzz_1e21_V_per_m2": 3.31, "asymmetry": 0.2}, "C10": {"Vzz_1e21_V_per_m2": -3.0, "asymmetry": 0.78}, "C11": {"Vzz_1e21_V_per_m2": 3.01, "asymmetry": 0.16}, "C12": {"Vzz_1e21_V_per_m2": 2.95, "asymmetry": 0.22}, "C13": {"Vzz_1e21_V_per_m2": -5.53, "asymmetry": 0.67}, "C14": {"Vzz_1e21_V_per_m2": 3.39, "asymmetry": 0.06}, "C15": {"Vzz_1e21_V_per_m2": 3.1, "asymmetry": 0.12}, "H1": {"Vzz_1e21_V_per_m2": 2.7, "asymmetry": 0.03, "isotope": "2H", "quadrupole_coupling_size_MHz": 0.186, "highest_NQR_line_MHz": 0.141}, "H2": {"Vzz_1e21_V_per_m2": 2.71, "asymmetry": 0.07, "isotope": "2H", "quadrupole_coupling_size_MHz": 0.187, "highest_NQR_line_MHz": 0.144}, "H3": {"Vzz_1e21_V_per_m2": 2.73, "asymmetry": 0.02, "isotope": "2H", "quadrupole_coupling_size_MHz": 0.189, "highest_NQR_line_MHz": 0.142}, "H4": {"Vzz_1e21_V_per_m2": 2.75, "asymmetry": 0.03, "isotope": "2H", "quadrupole_coupling_size_MHz": 0.19, "highest_NQR_line_MHz": 0.144}, "H5": {"Vzz_1e21_V_per_m2": 2.77, "asymmetry": 0.02, "isotope": "2H", "quadrupole_coupling_size_MHz": 0.192, "highest_NQR_line_MHz": 0.145}, "H6": {"Vzz_1e21_V_per_m2": 2.7, "asymmetry": 0.02, "isotope": "2H", "quadrupole_coupling_size_MHz": 0.187, "highest_NQR_line_MHz": 0.141}, "H7": {"Vzz_1e21_V_per_m2": 2.74, "asymmetry": 0.03, "isotope": "2H", "quadrupole_coupling_size_MHz": 0.189, "highest_NQR_line_MHz": 0.143}, "H8": {"Vzz_1e21_V_per_m2": 2.85, "asymmetry": 0.06, "isotope": "2H", "quadrupole_coupling_size_MHz": 0.197, "highest_NQR_line_MHz": 0.151}, "H9": {"Vzz_1e21_V_per_m2": 2.64, "asymmetry": 0.07, "isotope": "2H", "quadrupole_coupling_size_MHz": 0.182, "highest_NQR_line_MHz": 0.14}, "H10": {"Vzz_1e21_V_per_m2": 2.61, "asymmetry": 0.03, "isotope": "2H", "quadrupole_coupling_size_MHz": 0.18, "highest_NQR_line_MHz": 0.137}, "H11": {"Vzz_1e21_V_per_m2": 2.87, "asymmetry": 0.06, "isotope": "2H", "quadrupole_coupling_size_MHz": 0.199, "highest_NQR_line_MHz": 0.152}, "H12": {"Vzz_1e21_V_per_m2": 2.61, "asymmetry": 0.03, "isotope": "2H", "quadrupole_coupling_size_MHz": 0.18, "highest_NQR_line_MHz": 0.137}, "H13": {"Vzz_1e21_V_per_m2": 2.83, "asymmetry": 0.07, "isotope": "2H", "quadrupole_coupling_size_MHz": 0.196, "highest_NQR_line_MHz": 0.15}, "H14": {"Vzz_1e21_V_per_m2": 2.5, "asymmetry": 0.06, "isotope": "2H", "quadrupole_coupling_size_MHz": 0.173, "highest_NQR_line_MHz": 0.132}, "H15": {"Vzz_1e21_V_per_m2": 3.28, "asymmetry": 0.14, "isotope": "2H", "quadrupole_coupling_size_MHz": 0.227, "highest_NQR_line_MHz": 0.178}, "H16": {"Vzz_1e21_V_per_m2": 2.76, "asymmetry": 0.21, "isotope": "2H", "quadrupole_coupling_size_MHz": 0.191, "highest_NQR_line_MHz": 0.153}, "H17": {"Vzz_1e21_V_per_m2": 2.83, "asymmetry": 0.06, "isotope": "2H", "quadrupole_coupling_size_MHz": 0.195, "highest_NQR_line_MHz": 0.149}, "H18": {"Vzz_1e21_V_per_m2": 2.9, "asymmetry": 0.06, "isotope": "2H", "quadrupole_coupling_size_MHz": 0.2, "highest_NQR_line_MHz": 0.153}, "O1": {"Vzz_1e21_V_per_m2": -19.1, "asymmetry": 0.95, "Vzz_axis": "at 90° to its shortest bond (to C)", "isotope": "17O", "quadrupole_coupling_size_MHz": 11.8, "highest_NQR_line_MHz": 3.15}, "O2": {"Vzz_1e21_V_per_m2": -18.5, "asymmetry": 0.88, "Vzz_axis": "at 90° to its shortest bond (to C)", "isotope": "17O", "quadrupole_coupling_size_MHz": 11.5, "highest_NQR_line_MHz": 3.09}, "O3": {"Vzz_1e21_V_per_m2": 15.6, "asymmetry": 0.9, "Vzz_axis": "at 51° to the line to its nearest atom, an H", "isotope": "17O", "quadrupole_coupling_size_MHz": 9.68, "highest_NQR_line_MHz": 2.6}, "O4": {"Vzz_1e21_V_per_m2": -15.9, "asymmetry": 0.95, "Vzz_axis": "at 86° to the line to its nearest atom, an H", "isotope": "17O", "quadrupole_coupling_size_MHz": 9.82, "highest_NQR_line_MHz": 2.62}, "F1": {"Vzz_1e21_V_per_m2": 27.2, "asymmetry": 0.08}, "F2": {"Vzz_1e21_V_per_m2": 27.5, "asymmetry": 0.12}}}, "structure": {"cell": {"a": 10.237, "b": 6.523, "c": 10.789, "beta": 112.77}, "sites": [["C", "2a", 0.0197, 0, 0.338], ["C", "2a", 0.0873, 0.8143, 0.425], ["C", "2a", 0.1018, 0.77, 0.0042], ["C", "2a", 0.1185, 0.1849, 0.3838], ["C", "2a", 0.1929, 0.0007, 0.8688], ["C", "2a", 0.1997, 0.813, 0.9337], ["C", "2a", 0.2402, 0.7816, 0.4412], ["C", "2a", 0.2587, 0.8886, 0.2165], ["C", "2a", 0.2659, 0.7155, 0.316], ["C", "2a", 0.2733, 0.1367, 0.4131], ["C", "2a", 0.2859, 0.0429, 0.8066], ["C", "2a", 0.302, 0.6701, 0.9365], ["C", "2a", 0.308, 0.094, 0.2882], ["C", "2a", 0.3877, 0.8987, 0.8093], ["C", "2a", 0.3958, 0.7126, 0.8747], ["H", "2a", -0.004, 0.9665, 0.2325], ["H", "2a", -0.0093, 0.7893, 0.9382], ["H", "2a", 0.0257, 0.6748, 0.3853], ["H", "2a", 0.0813, 0.5374, 0.6547], ["H", "2a", 0.0824, 0.3106, 0.3115], ["H", "2a", 0.0907, 0.838, 0.5266], ["H", "2a", 0.1205, 0.2418, 0.4798], ["H", "2a", 0.1152, 0.1142, 0.8692], ["H", "2a", 0.1154, 0.6113, 0.0407], ["H", "2a", 0.1866, 0.6001, 0.2609], ["H", "2a", 0.2804, 0.1885, 0.7559], ["H", "2a", 0.2877, 0.6637, 0.5172], ["H", "2a", 0.309, 0.5251, 0.9883], ["H", "2a", 0.3363, 0.8505, 0.173], ["H", "2a", 0.4034, 0.5017, 0.4029], ["H", "2a", 0.4499, 0.2473, 0.5433], ["H", "2a", 0.4597, 0.9329, 0.7605], ["H", "2a", 0.4757, 0.6008, 0.8786], ["O", "2a", 0.1232, 0.9098, 0.1136], ["O", "2a", 0.3214, 0.9628, 0.4971], ["O", "2a", 0.3549, 0.3013, 0.4843], ["O", "2a", 0.4038, 0.6298, 0.355], ["F", "2a", 0.2616, 0.2525, 0.1987], ["F", "2a", 0.4533, 0.0946, 0.3324]], "relaxed_in": "r²SCAN+rVV10", "starting_structure": "a measured one from the Crystallography Open Database"}, "ground_state": {"method": "r²SCAN+rVV10", "program": "dft", "energy_above_hull_meV_per_atom": 209, "magnetic_order": "none"}, "notes_on_the_results": {"notes": ["By Löwdin's projections, O1's p orbital along the axis of Vzz holds 1.89 electrons, and the two across it 1.42 each on average; O2's p orbital along the axis of Vzz holds 1.89 electrons, and the two across it 1.43 each on average; O4's p orbital along the axis of Vzz holds 1.90 electrons, and the two across it 1.49 each on average. These counts move charge from anions to cations, so they compare only between sites with like neighbours, and to about 0.03 electron. In our tests such counts followed large changes of a gradient, but not always those of about 10%.", "Where the asymmetry is near 1, Vzz's sign and axis say little.", "The remaining notes are on the crystal's structure and ground state.", "Its volume ends 5% smaller than in the measured structure from which it began. The calculation leaves out thermal and zero-point expansion."]}, "run_times": {"this_property": ["r²SCAN+rVV10 single point with electric field gradients (78 atoms, 60 k-points): 35 s on 16 vCPUs (Intel Xeon).", "r²SCAN+rVV10 single point (78 atoms, 60 k-points): 45 s on 16 vCPUs (Intel Xeon).", "Together these used 21 vCPU-minutes."]}}